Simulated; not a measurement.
{"formula": "La6SbS4", "space_group": "Cmcm", "property": "band gap", "method": {"name": "HSE06, without phonons or spin–orbit coupling", "program": "dft", "known_error": "In our tests HSE06 left no gap in two magnets that are measured to have one of about 1 eV or more."}, "notes": ["The calculation keeps the crystal's symmetry, so it could miss a gap that needs orbitals or charges to order, or atoms to pair.", "The remaining notes are on the crystal's structure and ground state.", "r²SCAN+rVV10 can give a metal moments that are too large, or that the real one lacks, and can choose the wrong order."], "structure": {"cell": {"a": 4.243, "b": 13.673, "c": 21.179}, "sites": [["La", "4a", 0, 0, 0], ["La", "4c", 0, 0.1606, 0.25], ["La", "8f", 0, 0.2695, 0.5875], ["La", "8f", 0, 0.4577, 0.1587], ["Sb", "4c", 0, 0.8366, 0.25], ["S", "8f", 0, 0.0935, 0.1223], ["S", "8f", 0, 0.3609, 0.0378]], "relaxed_in": "r²SCAN+rVV10", "starting_structure": "a calculated one from the Alexandria database"}, "values": {"band_gap_eV": 0.0}, "ground_state": {"method": "r²SCAN+rVV10", "program": "dft", "energy_above_hull_meV_per_atom": 46, "band_gap_eV": 0.0, "band_gap_with_spin_orbit_eV": 0.0, "magnetic_order": "antiferromagnetic"}, "run_times": {"this_property": ["HSE06 single point with band energies (44 atoms, 4 k-points, bands at 13 k-points, spin-polarised): 5.0 min on 32 vCPUs (Intel Xeon)."]}}